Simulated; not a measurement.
{"reaction": "[Pb(OtBu)2]2 → 2 Pb(OtBu)2", "what": "Splitting the dimer of bis(tert-butoxo)lead, in the gas", "ligands": {"OtBu": "tert-butoxo"}, "about": "Each species is calculated as one uncharged molecule in vacuum, in its lowest form found, whatever its form in a real solid, liquid or vapour. Molecules are chosen to fill series, and some have never been made.", "series": ["Splitting the dimer of M(OtBu)2, in the gas", "Splitting the dimer of PbZ2, in the gas"], "method": {"program": "The DFT code, in Gaussian basis sets, with all electrons and scalar relativity (X2C).", "structures": "Shapes, conformers and spins were searched with the learned potential OrbMol-v2. The lowest few of each spin were then relaxed in PBE0-D3(BJ), which also gave the harmonic vibrations. That used x2c-TZVPPall on C and H, and the energies' basis on other atoms.", "energies": "Single points on those structures, each with a search for lower electronic states, in x2c-TZVPPall (quadruple zeta from K on) with added diffuse functions, and with no counterpoise correction. Open shells are unrestricted, and so is a singlet where that lowers it. Each species has the spin that is lowest in ωB97M-V, which is the main method. ωB97M(2) is a double hybrid.", "thermal_terms": "An ideal gas at 1 bar, of rigid rotors with PBE0-D3(BJ)'s unscaled harmonic vibrations. The entropy of modes under about 100 cm⁻¹ is damped by Grimme's formula. Only one conformer counts, so entropies and free energies of floppy molecules are rough. All the methods share these terms, and the spin–orbit shift.", "charges_and_bond_orders": "Intrinsic charges and spin populations come from the DFT code's own form of intrinsic atomic orbitals, and bond orders are Wiberg–Mayer indices in similar orbitals.", "spin_orbit_coupling": "Its shift is that of self-consistent two-component PBE0, in a triple-zeta basis with spin–orbit core potentials on heavy atoms. A light degenerate radical has its first-order lowering instead, and a free F, Cl or Br atom has its hydride's shift plus that lowering (an atom's from the DFT code's built-in PBE atom)."}, "check_against_measurements": "This reaction counts as unchecked, as the check had too few cases like it. On 20 measured enthalpies of splitting dimers (halides of Li, Na, K, Al, Ga, In, Sn and Fe, and Al2Me6), ωB97M-V is off by a mean of 5 kJ/mol (3.1%), and passes the marks that were set beforehand.", "check_of_the_search": "Of 139 random reactions that were searched again, with 2.5 times the effort and other random starts, 0 of 263 species and 2 of 32 saddles came out over 4 kJ/mol lower. The largest fall in a barrier was 41 kJ/mol (13%). The reaction enthalpies moved by a mean of 0.1 kJ/mol (0.04%). That leaves out 1 whose repeat hadn't ended.", "products_less_reactants": {"enthalpy_at_298_K_kJ_per_mol": {"ωB97M-V": 186.7, "PBE0-D3(BJ)": 170.1, "r²SCAN-D4": 174.6, "ωB97M(2)": 179.0}, "agreement": "The 4 values agree on its sign. They span 17 kJ/mol, or 9% of ωB97M-V's.", "its_parts_kJ_per_mol": {"ωB97M-V electronic energy": 198.0, "spin–orbit shift": -7.0, "PBE0-D3(BJ) zero-point energy": -3.0, "heating to 298 K": -1.3}, "PBE0-D3(BJ)_entropy_at_298_K_J_per_mol_K": 214, "ωB97M-V_Gibbs_energy_at_1_bar_kJ_per_mol": {"298 K": 123, "500 K": 77, "700 K": 33}, "D3(BJ)_dispersion's_part_of_PBE0's_value_kJ_per_mol": 44.4}, "ceilings_on_the_rate": {"method": "A rough ceiling, as no path was searched: the equilibrium constant, times the rate at which the two products would rejoin if every collision of hard spheres 5 Å across did so, and at most kT/h. A barrier to rejoining, a change of spin or the need to line up makes the real rate lower, perhaps by powers of ten. It's the forward rate alone, in the high-pressure limit, so a small molecule at a reactor's pressure can be far slower, and a surface far faster. The rates aren't checked against measurements, and an error of 10 kJ/mol changes one 8-fold at 300 °C. The methods share their entropies, whose error can be tenfold too, and isn't in the spread.", "200 °C": {"log10_of_the_rate_per_s": {"ωB97M-V": -0.1, "PBE0-D3(BJ)": 1.8, "r²SCAN-D4": 1.3, "ωB97M(2)": 0.8}, "spread_across_methods_in_powers_of_ten": 1.8, "in_ωB97M-V": {"set_by": "the products' parting", "ΔH_kJ_per_mol": 184, "log10_of_the_prefactor_of_exp(−ΔH/RT)_per_s": 20.2}}, "300 °C": {"log10_of_the_rate_per_s": {"ωB97M-V": 3.6, "PBE0-D3(BJ)": 5.1, "r²SCAN-D4": 4.7, "ωB97M(2)": 4.2}, "spread_across_methods_in_powers_of_ten": 1.5, "in_ωB97M-V": {"set_by": "the products' parting", "ΔH_kJ_per_mol": 182, "log10_of_the_prefactor_of_exp(−ΔH/RT)_per_s": 20.2}}, "400 °C": {"log10_of_the_rate_per_s": {"ωB97M-V": 6.1, "PBE0-D3(BJ)": 7.4, "r²SCAN-D4": 7.0, "ωB97M(2)": 6.7}, "spread_across_methods_in_powers_of_ten": 1.3, "in_ωB97M-V": {"set_by": "the products' parting", "ΔH_kJ_per_mol": 180, "log10_of_the_prefactor_of_exp(−ΔH/RT)_per_s": 20.1}}}, "species": [{"species": "[Pb(OtBu)2]2", "name": "bis(tert-butoxo)lead dimer", "formula": "C16H36O4Pb2", "spin": "singlet", "starts_relaxed": {"by the learned potential": 92, "by DFT, until clearly higher": 3}, "in_PBE0-D3(BJ)": {"bonds_to_the_centre": [{"ligand": "OtBu", "count": 1, "binds": "bridging", "distances_Å": {"Pb–O": [2.228, 2.288]}, "sum_of_those_bonds'_orders": 0.96, "ligand's_intrinsic_charge_e": -0.4}, {"ligand": "OtBu", "count": 1, "distances_Å": {"Pb–O": 2.157}, "bond_order": 0.64, "relaxed_force_constant_N_per_m": 162, "ligand's_intrinsic_charge_e": -0.54}, {"ligand": "OtBu", "count": 1, "binds": "bridging", "distances_Å": {"Pb–O": [2.256, 2.312]}, "sum_of_those_bonds'_orders": 0.92, "ligand's_intrinsic_charge_e": -0.43}, {"ligand": "OtBu", "count": 1, "distances_Å": {"Pb–O": 2.13}, "bond_order": 0.67, "relaxed_force_constant_N_per_m": 184, "ligand's_intrinsic_charge_e": -0.5}], "angles_degrees": {"O–Pb–O": [75, 90, 93]}, "distance_between_the_centres_Å": 3.428, "bond_order_between_the_centres": 0.05, "centre's_charge_e": {"intrinsic": 0.95, "Bader": 1.34}, "dipole_moment_D": 1.32, "highest_filled_level_eV": -6.14, "orbital_gap_eV": 5.24, "zero_point_energy_kJ_per_mol": 1314.0, "entropy_at_298_K_J_per_mol_K": 829, "strongest_harmonic_infrared_bands_[cm⁻¹,km/mol]": [[989, 230], [1214, 292], [1225, 353], [3109, 189], [3131, 207]], "atoms_Å": "Pb 0.000 0.000 0.000; C 2.974 0.930 1.690; C 2.981 -0.580 1.500; C 3.445 -1.258 2.783; C 3.882 -0.959 0.332; O 1.649 -0.998 1.233; H 2.291 1.205 2.498; H 2.660 1.421 0.768; H 3.970 1.297 1.943; H 2.764 -1.023 3.603; H 4.449 -0.929 3.058; H 3.480 -2.344 2.659; H 3.503 -0.501 -0.582; H 3.896 -2.044 0.198; H 4.909 -0.628 0.504; C 2.006 1.169 -3.714; C 1.450 1.634 -2.369; C 2.349 2.731 -1.801; C 0.042 2.196 -2.572; O 1.453 0.534 -1.501; H 3.004 0.752 -3.574; H 2.068 1.990 -4.432; H 1.369 0.388 -4.135; H 1.953 3.092 -0.849; H 2.429 3.584 -2.481; H 3.351 2.334 -1.625; H 0.040 3.022 -3.287; H -0.629 1.422 -2.953; H -0.365 2.578 -1.631; Pb 0.840 -3.074 1.263; C -0.325 -4.214 -1.915; C 0.174 -2.774 -1.941; C 1.645 -2.723 -2.331; C -0.659 -1.963 -2.925; O -0.011 -2.221 -0.645; H 0.266 -4.817 -1.220; H -1.369 -4.249 -1.601; H -0.241 -4.675 -2.901; H 2.245 -3.322 -1.639; H 1.800 -3.122 -3.336; H 1.999 -1.692 -2.295; H -1.707 -1.959 -2.618; H -0.292 -0.936 -2.964; H -0.596 -2.382 -3.931; C -1.889 -3.334 3.733; C -2.026 -2.497 2.463; C -2.950 -1.313 2.726; C -2.605 -3.354 1.339; O -0.773 -1.968 2.106; H -1.454 -2.729 4.531; H -2.854 -3.718 4.072; H -1.231 -4.190 3.558; H -3.060 -0.716 1.819; H -3.941 -1.640 3.047; H -2.522 -0.676 3.503; H -3.612 -3.704 1.580; H -1.984 -4.239 1.165; H -2.640 -2.782 0.411"}}, {"species": "Pb(OtBu)2", "name": "bis(tert-butoxo)lead", "formula": "C8H18O2Pb", "spin": "singlet", "spins_tried": ["singlet", "triplet"], "starts_relaxed": {"by the learned potential": 38, "by DFT, until clearly higher": 3}, "in_PBE0-D3(BJ)": {"bonds_to_the_centre": [{"ligand": "OtBu", "count": 1, "distances_Å": {"Pb–O": 2.067}, "bond_order": 0.88, "relaxed_force_constant_N_per_m": 250, "ligand's_intrinsic_charge_e": -0.47}, {"ligand": "OtBu", "count": 1, "distances_Å": {"Pb–O": 2.103}, "bond_order": 0.77, "relaxed_force_constant_N_per_m": 219, "ligand's_intrinsic_charge_e": -0.49}], "angles_degrees": {"O–Pb–O": [96]}, "centre's_charge_e": {"intrinsic": 0.94, "Bader": 1.24}, "dipole_moment_D": 2.7, "highest_filled_level_eV": -6.94, "orbital_gap_eV": 4.94, "zero_point_energy_kJ_per_mol": 655.5, "entropy_at_298_K_J_per_mol_K": 522, "strongest_harmonic_infrared_bands_[cm⁻¹,km/mol]": [[983, 312], [1215, 243], [1226, 98], [1382, 86], [3129, 165]], "atoms_Å": "Pb 0.000 0.000 0.000; C 1.893 -2.706 1.606; C 2.562 -1.861 0.526; C 3.437 -2.739 -0.360; C 3.399 -0.757 1.163; O 1.579 -1.295 -0.322; H 2.638 -3.199 2.234; H 1.272 -3.476 1.143; H 1.268 -2.076 2.240; H 4.228 -3.218 0.221; H 3.897 -2.138 -1.146; H 2.832 -3.515 -0.832; H 3.851 -0.139 0.384; H 4.201 -1.177 1.774; H 2.772 -0.130 1.798; C 0.154 0.859 4.330; C -0.450 1.025 2.940; C -1.903 0.555 2.949; C -0.379 2.490 2.517; O 0.316 0.227 2.067; H -0.386 1.450 5.073; H 0.120 -0.191 4.626; H 1.197 1.176 4.321; H -2.360 0.691 1.964; H -2.503 1.113 3.670; H -1.949 -0.505 3.207; H 0.663 2.812 2.468; H -0.832 2.631 1.530; H -0.909 3.138 3.218"}}], "notes_on_the_results": {"remarks": ["The dimer is bridged by 2 OtBu."]}, "run_times": ["search over shapes, conformers and spins, with the learned potential OrbMol-v2, 2 runs (29 to 58 atoms): 226 to 1,574 s each on 4 vCPUs (AMD EPYC).", "PBE0-D3(BJ) relaxations and vibrations, in the DFT code (58 atoms): 1,357 s on 32 vCPUs (AMD EPYC).", "single points in four functionals, with PBE0's charges and bond orders, in the DFT code (58 atoms): 693 s on 32 vCPUs (AMD EPYC).", "PBE0-D3(BJ) relaxations and vibrations, in the DFT code (29 atoms): 547 s on 16 vCPUs (AMD EPYC).", "single points in four functionals, with PBE0's charges and bond orders, in the DFT code (29 atoms): 188 s on 16 vCPUs (AMD EPYC).", "PBE0 single points without and with spin–orbit coupling, in the DFT code (58 atoms): 52 s on 32 vCPUs (Intel Xeon).", "PBE0 single points without and with spin–orbit coupling, in the DFT code (29 atoms): 39 s on 8 vCPUs (AMD EPYC)."]}